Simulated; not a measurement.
{"formula": "As2Te3", "space_group": "C2/m", "property": "a dopant's or impurity's charge states, levels and formation energy", "of": {"defect": "Bi on As's site", "site": ["As", "4i", 0.1175, 0, 0.4386]}, "series": ["Guests on As's site in As2Te3 (C2/m)", "Bi on As's site in different crystals"], "results": {"r²SCAN+rVV10": {"method": {"name": "r²SCAN+rVV10 supercell at one k-point, searched from several starting structures in PBEsol, corrected for its size, and set against HSE06's band edges, with the energies of the states that are stable or nearly so from a larger supercell of 100 atoms at four k-points", "program": "VASP 6.6.1 for the supercells and the alignment of the band edges, and our DFT code for the host's permittivities, gap in HSE06 and competing phases, with our own scripts for the search, the relaxations and the size correction", "known_error": "As it's run here, against 16 measured levels of s and p elements on a site (12 in Si or Ge), this method was 0.09 eV off on average, or 7% of the gap (34% at worst), where guessing mid-gap is 31% off. That passed our mark. It gave no value for 2 more. For impurities of all sorts it missed our pass mark in Ge, since it lacked over a fifth of the levels and it often mistook the change from one guest to another: 29 levels were 24% of the gap off on average, and mostly too high. The tests of the method as it's run here weren't blind: the calculation, and our rules for which values count, were refined after results on those cases had been seen, though nothing was fitted to them. Formation energies were checked only for 8 interstitial 3d metals in Si, and were 0.43 eV (16%) from measured ones on average, and mostly too low.", "formation_energies": "They are VASP's, all lowered by 0.01 eV, which is our DFT code's difference from it on single points at a charge of 0, each with its own elements. That is because VASP's PAW files here are lighter."}, "values": {"host_band_gap_in_HSE06_eV": 0.76, "stable_charges": [0], "transition_levels": [], "formation_energy_with_fermi_level_at_valence_band_top_eV": {"0": 0.14}, "formation_energy_with_fermi_level_in_mid_gap_eV": 0.14, "growth_for_these_energies": {"favours_the_defect": "most", "chemical_potentials_from_elements_at_0_K_eV": {"Bi": -0.66, "As": 0.0}, "in_equilibrium_with": ["solid Bi₂Te₃ from the Materials Project"]}}, "bader_charges": {"method": "Bader's partition of r²SCAN+rVV10's density in our DFT code, on VASP's structures and spins, in units of e. They are usually much smaller than formal charges.", "by_the_cell's_charge": {"0": {"guest": 0.69, "atom_that_it_replaces": 0.08, "nearest_neighbours": [{"element": "As", "count": 1, "mean_charge": 0.04, "in_the_perfect_crystal": 0.08}, {"element": "Te", "count": 5, "mean_charge": -0.2, "in_the_perfect_crystal": -0.09}]}}}, "second_code": {"method": "Our DFT code repeated the stable states in r²SCAN+rVV10 as single points on VASP's structures and spins, with its own PAW files and its own energies of the elements. It then searched each for a lower electronic state, with the spin free and the atoms held. The structures, the band edges, any change in a larger supercell and any hydrogen-like estimate are taken from the first calculation, so those aren't checked.", "formation_energy_from_the_elements_in_mid_gap": {"VASP_eV": -0.5, "dft_eV": -0.51, "difference_as_percent": -2.2}, "search_by_charge": {"0": "It found no state more than 0.05 eV lower."}}}, "HSE06": {"method": {"name": "HSE06 supercell at one k-point, with the atoms relaxed from where r²SCAN+rVV10 left them after a search in PBEsol, and corrected for its size, with r²SCAN+rVV10's changes of energy in a larger supercell of 100 atoms at four k-points", "program": "Our DFT code, after the semilocal runs in VASP 6.6.1, with our own scripts for the search, the relaxations and the size correction", "known_error": "As it's run here, against 18 measured levels of s and p elements on a site (13 in Si or Ge), this method was 0.08 eV off on average, or 9% of the gap (36% at worst), and mostly too high, where guessing mid-gap is 32% off. That passed our mark. For impurities of all sorts it missed our pass mark in Ge, since it lacked over a fifth of the levels and it often mistook the change from one guest to another: 30 levels were 24% of the gap off on average, and mostly too high. The tests of the method as it's run here weren't blind: the calculation, and our rules for which values count, were refined after results on those cases had been seen, though nothing was fitted to them."}, "values": {"host_band_gap_eV": 0.73, "stable_charges": [0], "transition_levels": []}}, "DD-RSH-CAM": {"method": {"name": "DD-RSH-CAM supercell at one k-point, with the atoms relaxed from where r²SCAN+rVV10 left them after a search in PBEsol, and corrected for its size, with r²SCAN+rVV10's changes of energy in a larger supercell of 100 atoms at four k-points", "program": "Our DFT code, after the semilocal runs in VASP 6.6.1, with our own scripts for the search, the relaxations and the size correction", "known_error": "As it's run here, against 16 measured levels of s and p elements on a site (13 in Si or Ge), this method was 0.10 eV off on average, or 10% of the gap (42% at worst), and mostly too high, where guessing mid-gap is 31% off. That passed our mark. It gave no value for 2 more. For impurities of all sorts it missed our pass mark in Ge, since it lacked over a fifth of the levels and it often mistook the change from one guest to another: 30 levels were 23% of the gap off on average, and mostly too high. The tests of the method as it's run here weren't blind: the calculation, and our rules for which values count, were refined after results on those cases had been seen, though nothing was fitted to them."}, "values": {"host_band_gap_eV": 0.6, "stable_charges": [0], "transition_levels": []}}}, "formation_energy_from_the_elements_in_mid_gap": {"about": "The guest comes from its element at 0 K, and any atom that it replaces returns to its own, so no compound limits their chemical potentials. The Fermi level is in the middle of HSE06's gap, and each method has its own lowest charge there. The elements have r²SCAN's structures and magnetic orders in each method, but for weak moments and moves worth under 0.05 eV, and any change that r²SCAN found in a larger supercell is added in each. Unless it's noted otherwise, the r²SCAN and rev-vdW-DF2 values are VASP's, shifted by our DFT code's difference from it on single points in r²SCAN. The HSE06 value comes from the same code and supercells as its levels, with no dispersion forces. The rev-vdW-DF2 value comes from single points in VASP on r²SCAN's structures and spins, at each charge within 0.5 eV of the lowest in r²SCAN. HSE06's and rev-vdW-DF2's formation energies haven't been checked against measurements.", "r²SCAN+rVV10": {"program": "VASP, shifted towards our DFT code", "charge": 0, "energy_eV": -0.51}, "HSE06": {"program": "our DFT code", "charge": 0, "energy_eV": -0.52, "by_charge_with_fermi_level_at_valence_band_top_eV": {"0": -0.52}}, "rev-vdW-DF2": {"program": "VASP, shifted towards our DFT code", "charge": 0, "energy_eV": -0.38}, "agreement": {"on_the_sign": "they agree", "spread_eV": 0.14, "spread_as_percent_of_the_mean_size": 30}}, "explaining_quantities": {"about": "These are for the first supercell, and the charges that came out stable, except those whose energy is only an estimate. Each functional relaxes from the last one's structure, and stops once it's predicted to gain under 8 meV more (16 in r²SCAN, after its first step), so distances may be a few hundredths of an Å off its own minimum, or still the last one's. One k-point can split bonds that should be equal, by as much as 6% for a soft centre in a narrow gap, and so a splitting of that size doesn't show a real distortion. A guest's move off its site may be false too. Orbitals are Kohn–Sham ones at the supercell's one k-point, which misses the band edges, and count from that functional's own valence-band top with no correction for the cell's charge, so they aren't transition levels. The nearest atoms needn't all be bonded.", "host_band_edges_on_r²SCAN+rVV10's_structure_with_the_mean_potentials_aligned": {"r²SCAN+rVV10": {"valence_band_top_eV": 0.0, "conduction_band_bottom_eV": 0.52}, "HSE06": {"valence_band_top_eV": -0.15, "conduction_band_bottom_eV": 0.61}}, "host_static_permittivity_in_r²SCAN_principal_values": [21.2, 119.8, 139.8], "r²SCAN+rVV10": {"moments_and_shares": "within VASP's atomic spheres", "nearest_atoms_of_the_replaced_atom_Å": {"Te": [2.61, 2.69, 2.7]}, "by_charge": {"0": {"nearest_atoms_Å": {"Te": [2.98, 2.98, 3.34, 3.34], "As": [3.42]}, "guest_off_its_site_Å": 0.34, "largest_move_of_a_host_atom_Å": 0.13, "the_cell's_moment_μB": 0, "highest_filled_orbital": {"eV": -0.12, "percent_on_the_guest": 1}, "lowest_empty_orbital": {"eV": 0.68, "percent_on_the_guest": 1}}}}, "HSE06": {"moments_and_shares": "Hirshfeld's and Voronoi's, in our DFT code", "nearest_atoms_of_the_replaced_atom_Å": {"Te": [2.59, 2.68, 2.69]}, "by_charge": {"0": {"nearest_atoms_Å": {"Te": [2.98, 2.98, 3.32, 3.33], "As": [3.49]}, "guest_off_its_site_Å": 0.34, "largest_move_of_a_host_atom_Å": 0.16, "the_cell's_moment_μB": 0, "highest_filled_orbital": {"eV": -0.16, "percent_on_the_guest": 1}, "lowest_empty_orbital": {"eV": 0.96, "percent_on_the_guest": 1}}}}, "DD-RSH-CAM": {"moments_and_shares": "Hirshfeld's and Voronoi's, in our DFT code", "nearest_atoms_of_the_replaced_atom_Å": {"Te": [2.6, 2.69, 2.69]}, "by_charge": {"0": {"nearest_atoms_Å": {"Te": [2.99, 2.98, 3.32, 3.32], "As": [3.47]}, "guest_off_its_site_Å": 0.35, "largest_move_of_a_host_atom_Å": 0.16, "the_cell's_moment_μB": 0, "highest_filled_orbital": {"eV": -0.14, "percent_on_the_guest": 1}, "lowest_empty_orbital": {"eV": 0.82, "percent_on_the_guest": 1}}}}}, "structure": {"host": {"relaxed_in": "r²SCAN+rVV10", "relaxed_by": "our DFT code", "cell": {"a": 14.613, "b": 4.022, "c": 9.989, "beta": 94.73}, "sites": [["As", "4i", 0.1175, 0, 0.4386], ["As", "4i", 0.2951, 0, 0.8586], ["Te", "4i", 0.1283, 0, 0.9679], ["Te", "4i", 0.2785, 0, 0.3361], ["Te", "4i", 0.4653, 0, 0.7121]], "starting_structure": "a measured one from the Crystallography Open Database"}, "defect_in_r²SCAN+rVV10": {"supercell_vectors_Å": [[-0.856, 0.0, 9.952], [7.307, -10.054, 0.024], [7.307, 10.054, 0.024]], "the_16_nearest_atoms_from_the_guest_by_charge_Å": {"0": [["Te", 2.62, 0.0, -1.22], ["Te", -1.02, -2.11, -1.84], ["Te", -1.02, 2.12, -1.83], ["Te", 1.67, -2.05, 2.05], ["Te", 1.67, 2.05, 2.05], ["As", -3.19, 0.0, 1.23], ["Te", -2.16, -2.0, 2.71], ["Te", -2.16, 2.01, 2.71], ["As", 1.72, -2.01, -3.09], ["As", 1.72, 2.01, -3.1], ["As", -0.03, -4.08, -0.37], ["As", -0.02, 4.09, -0.36], ["As", 2.42, 0.0, 4.02], ["As", 4.16, 2.0, 1.23], ["As", 4.16, -2.0, 1.23], ["Te", 2.48, -4.02, -1.13]]}}}, "notes": {"on all the methods": ["Charges from +2 to −2 were calculated, in a supercell of 50 atoms whose images lie 10.0 Å apart. There, at one mean-value k-point, away from Γ, VASP relaxed 58 defect structures with PBEsol, and then, with r²SCAN+rVV10, the best at each charge that the defect held. A relaxation stops, often at its first step in the second functional, once it is predicted to gain under 4 meV more in the first or 8 meV in the second (16 after its first step), and that gain is counted. One that runs out of steps may have up to 50 meV left. The size correction (after Kumagai and Oba) uses a static permittivity of 21 to 140 by axis. Of the structures in PBEsol, 4 began from random distortions on the reported site, at a charge of 0. Where PBEsol left other forms near the best there, the lowest few were relaxed in r²SCAN+rVV10 too. That stage found no clearly lower state that is counted. Each of two sites of As had its own search through the charges. The numbers here are for the site As1, on which the defect costs least in r²SCAN+rVV10, to within 0.1 eV, in mid-gap.", "At a charge of −2 at least one starting structure didn't settle, or moved atoms too far out for this cell, and is left out. Spin–orbit coupling is left out, and could move a level in the 6p shell of Bi by half an eV or more, though hardly one in its 6s shell.", "The levels on the other site are only for information, and are from r²SCAN+rVV10's energies in the first supercell, counted from HSE06's valence-band top. On As2 it costs 0.12 eV more in mid-gap, and has no level in the gap.", "An electron that might trap itself beside it wasn't sought.", "Only the nearest neighbours are listed, so longer bonds may be left out.", "An element's sites are numbered in the order in which the structure lists them.", "Every value leaves out spin–orbit coupling, which in r²SCAN+rVV10 narrows the host's gap by 0.14 eV (26%).", "The host was relaxed with its symmetry kept. On a coarser k-mesh that both codes took, VASP's gap with the supercell's PAW files differs from our DFT code's in HSE06 by −0.042 eV (−5.5%), and in DD-RSH-CAM by −0.019 eV (−3.1%). The conduction-band bottom is set by our DFT code's gap, so depths below it from VASP's cells would change by as much against VASP's own.", "DD-RSH-CAM's share of exact exchange comes from the electronic permittivity in r²SCAN, and wasn't made self-consistent. Fitted to the screening in the random-phase approximation on r²SCAN's bands, its inverse range is 1.20 Å⁻¹.", "The search can still miss a lower structure. In 91 settled defects of a random sample, twelve further random starting structures at each charge that they held lowered the least energy at some Fermi level by over 0.1 eV in 11, in r²SCAN's first supercell. The median of those falls was 0.4 eV (17% of the gap), and the largest 1.9 eV. Counting unstable charges too, 27 of 424 states fell by over 0.1 eV. This record's values include no such further random structures.", "To scale any error here, 0.1 eV is 13% of this crystal's gap in HSE06. The tests and other runs of ours that the methods' notes cite mostly used earlier builds of the programs."], "on r²SCAN+rVV10": ["Aligned by the mean electrostatic potential, HSE06's valence-band top lies 0.15 eV below r²SCAN+rVV10's, and its conduction-band bottom 0.09 eV above r²SCAN+rVV10's, whose gap is 0.52 eV with the supercell's settings. Unless it is said below, a deep level stays put while those edges move, so its depth changes by that edge's shift.", "With r²SCAN+rVV10, VASP also relaxed the states that are stable or nearly so in a larger supercell, of 100 atoms whose images lie 14.6 Å apart, and corrected them likewise. That changed their energies by −0.13 eV at 0. In that cell they and the perfect crystal were last relaxed with four k-points in place of one, which by itself changed their energies by up to 0.01 eV. The results include those changes, while the structures are the first cell's. Any other charge takes the change of the nearest one that was repeated. Counting from the valence-band top, the first cell alone gave no level in the gap. A still larger cell might move the formation energy by up to as much again, either way.", "The defect is neutral at every Fermi level, with no level in the gap.", "The chemical potentials rest on energies at 0 K in r²SCAN+rVV10, by our DFT code, of the elements, the host and any competing phases, each relaxed within its symmetry and searched for lower magnetic states in small cells. Those phases were picked from lists of known and predicted crystals by earlier calculations and learned potentials' estimates, so one may have been missed. Unmeasured cells that seem to be only the host with a little of the guest weren't counted.", "The formation energy depends only on the difference between the two chemical potentials, and other pairs may give the same."], "on HSE06": ["Our DFT code then relaxed the perfect cell and one of the defect's structures in HSE06, on the same lattice but without dispersion forces. The perfect cell's atoms moved by up to 0.03 Å, which gained 0.08 eV, and the defect's structures were given the same moves beforehand. The valence-band top and the gap of 0.73 eV are HSE06's by our DFT code for the crystal's own cell, whose atoms were relaxed likewise, but on a k-mesh and with its symmetry kept. That narrowed the gap by 0.03 eV.", "At each structure's end our DFT code searched for a lower electronic state, with the net spin free. The atoms were held in that search, so it can miss a state that is lower only once they have moved. For the states that count it found none more than 0.03 eV lower.", "With r²SCAN+rVV10, VASP also relaxed the states that are stable or nearly so in a larger supercell, of 100 atoms whose images lie 14.6 Å apart, and corrected them likewise. That changed their energies by −0.13 eV at 0. In that cell they and the perfect crystal were last relaxed with four k-points in place of one, which by itself changed their energies by up to 0.01 eV. HSE06 wasn't run in that cell, and its energies at those charges are given the same changes. Any other charge takes the change of the nearest one that was repeated.", "The defect is neutral at every Fermi level, with no level found in the gap. No positive state was found to be stable in the gap. No negative state was found to be stable in the gap.", "Counting from the valence-band top, the study from r²SCAN+rVV10's energies, in HSE06's gap of 0.76 eV on r²SCAN's structure, has no level in the gap.", "The defect's own relaxation in HSE06 gained 0.02 eV at 0."], "on DD-RSH-CAM": ["Our DFT code then relaxed the perfect cell and one of the defect's structures in DD-RSH-CAM, on the same lattice but without dispersion forces. The perfect cell's atoms moved by up to 0.02 Å, which gained 0.01 eV, and the defect's structures were given the same moves beforehand. The valence-band top and the gap of 0.60 eV are DD-RSH-CAM's by our DFT code for the crystal's own cell, whose atoms were relaxed likewise, but on a k-mesh and with its symmetry kept. That hardly changed the gap. DD-RSH-CAM's share of exact exchange falls from 100% at short range to 3% at long range, which is the inverse of the crystal's electronic permittivity, and is half way between at 0.4 Å.", "At each structure's end our DFT code searched for a lower electronic state, with the net spin free. The atoms were held in that search, so it can miss a state that is lower only once they have moved. For the states that count it found none more than 0.03 eV lower.", "With r²SCAN+rVV10, VASP also relaxed the states that are stable or nearly so in a larger supercell, of 100 atoms whose images lie 14.6 Å apart, and corrected them likewise. That changed their energies by −0.13 eV at 0. In that cell they and the perfect crystal were last relaxed with four k-points in place of one, which by itself changed their energies by up to 0.01 eV. DD-RSH-CAM wasn't run in that cell, and its energies at those charges are given the same changes. Any other charge takes the change of the nearest one that was repeated.", "The defect is neutral at every Fermi level, with no level found in the gap. No positive state was found to be stable in the gap. No negative state was found to be stable in the gap.", "Counting from the valence-band top, the study from r²SCAN+rVV10's energies, in HSE06's gap of 0.8 eV, has no level in the gap.", "The defect's own relaxation in DD-RSH-CAM gained 0.02 eV at 0."]}, "run_times": ["HSE06 single point, with a search for lower states, in our DFT code (50 atoms): 183 s on 8 vCPUs (AMD EPYC).", "HSE06 relaxation, with a search for lower states, in our DFT code, 2 runs (50 atoms): 180 to 412 s each on 8 vCPUs (AMD EPYC, Intel Xeon).", "HSE06 band edges of the host in our DFT code (10 atoms): 23 s on 16 vCPUs (AMD EPYC).", "HSE06 relaxation of the host's own cell in our DFT code (10 atoms): 131 s on 8 vCPUs (Intel Xeon).", "HSE06 band edges of the host in our DFT code (10 atoms): 117 s on 8 vCPUs (Intel Xeon).", "DD-RSH-CAM single point, with a search for lower states, in our DFT code (50 atoms): 211 s on 8 vCPUs (AMD EPYC).", "DD-RSH-CAM relaxation, with a search for lower states, in our DFT code, 2 runs (50 atoms): 169 to 536 s each on 8 vCPUs (AMD EPYC).", "DD-RSH-CAM band edges of the host in our DFT code (10 atoms): 25 s on 16 vCPUs (AMD EPYC).", "DD-RSH-CAM relaxation of the host's own cell in our DFT code (10 atoms): 118 s on 8 vCPUs (Intel Xeon).", "DD-RSH-CAM band edges of the host in our DFT code (10 atoms): 53 s on 8 vCPUs (AMD EPYC).", "HSE06 single point of a reference in our DFT code, 2 runs (2 atoms): 16 to 28 s each on 8 vCPUs (AMD EPYC).", "r²SCAN+rVV10 single point, with a search for lower states, in our DFT code, 2 runs (50 atoms): 56 to 161 s each on 8 vCPUs (AMD EPYC).", "r²SCAN+rVV10 single point of a reference in our DFT code, 2 runs (2 atoms): 4 to 8 s each on 8 vCPUs (AMD EPYC, Intel Xeon)."]}